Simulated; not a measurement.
{"formula": "Ba2YInSe5", "space_group": "Cmc2_1", "property": "the gap and the moments in HISS, a hybrid with two range separations", "method": {"name": "a middle-range hybrid, starting from the crystal as relaxed in r²SCAN+rVV10", "program": "dft", "run_in": "HISS", "in_general": "HISS has exact exchange only at middle range (Lucero et al., 2012). Spin–orbit coupling and zero-point motion are left out. Allowing for those, in our tests it usually beat HSE06 in main-group semiconductors above 1.5 eV (tetrahedral ones mostly within 0.3), copper and silver halides, and wide-gap ionic crystals, though there it stays too narrow. Narrower gaps were too wide, and transition-metal oxides' by up to 3 eV. The DFT code gives the levels and the moments, and our own scripts find the band edges among them.", "caveats": ["The authors of HISS fitted its three parameters partly to the band gaps of a small set of solids, and this crystal may have been among them."]}, "notes": ["The DFT code calculated the crystal as relaxed in r²SCAN+rVV10, with no atom moved, in HISS, which has exact exchange only at middle range, on PBE: at most 36%, where two electrons are 0.8 Å apart, and none where they meet or are far apart."], "structure": {"cell": {"a": 4.27, "b": 18.811, "c": 13.322}, "sites": [["Ba", "4a", 0, 0.1172, 0], ["Ba", "4a", 0, 0.1325, 0.3679], ["Y", "4a", 0, 0.2107, 0.6639], ["In", "4a", 0, 0.4482, 0.2449], ["Se", "4a", 0, 0.05, 0.6314], ["Se", "4a", 0, 0.291, 0.0238], ["Se", "4a", 0, 0.3129, 0.3127], ["Se", "4a", 0, 0.3568, 0.6813], ["Se", "4a", 0, 0.4948, 0.9163]], "relaxed_in": "r²SCAN+rVV10", "starting_structure": "a measured one from the Crystallography Open Database"}, "values": {"band_gap_by_HISS_in_eV": 2.4, "excess_of_the_least_direct_gap_over_the_band_gap_by_HISS_in_eV": 0}, "notes_on_the_results": {"notes": ["Band gap (HISS): 2.40 eV, direct, at Γ. r²SCAN+rVV10's own gap is 1.58 eV, and direct."]}, "run_times": {"this_calculation": ["HISS single point with band energies (18 atoms, 20 k-points, bands at 2 k-points): 97 s on 32 vCPUs (AMD EPYC)."]}}